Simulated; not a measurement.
{"formula": "RbTl(SO4)2", "space_group": "R32", "property": "band gap", "method": {"name": "HSE06, without phonons or spin–orbit coupling, but for the values that name the coupling", "program": "dft", "known_error": "In our tests on 150 semiconductors to which it gave 1 to 4 eV, HSE06 missed the measured gap by 0.3 eV on average, and was up to about 1 eV too narrow in ionic ones."}, "notes": ["HSE06's band edges were sought on its k-mesh, at points where the ground state's bands lie at or near their edges, and where its own levels pointed to a narrower gap. So a place that symmetry doesn't fix is usually taken from those bands, and is only rough.", "The change that spin–orbit coupling makes to the gap is from HSE06 made self-consistent with it.", "Coordinates of k are in the reciprocal axes of the conventional cell.", "The remaining notes are on the crystal's structure and ground state.", "A real form can lie above another if it is made at high pressure or temperature. DFT can also misrank two forms, as r²SCAN puts rutile above anatase, and hcp Co above bcc."], "values": {"band_gap_eV": 3.89, "gap_type": "indirect, but nearly direct", "valence_top_at": "near k = (0, 0.02, 0.54)", "conduction_bottom_at": "Γ", "least_direct_gap_eV": 3.91, "least_direct_gap_at": "near k = (0, 0, 0.35)", "band_gap_with_spin_orbit_eV": 3.9, "least_direct_gap_with_spin_orbit_eV": 3.92}, "structure": {"cell": {"a": 4.903, "c": 25.857}, "sites": [["Rb", "3a", 0, 0, 0], ["Tl", "3b", 0, 0, 0.5], ["S", "6c", 0, 0, 0.2415], ["O", "6c", 0, 0, 0.2976], ["O", "18f", 0.0052, 0.7159, 0.2219]], "relaxed_in": "r²SCAN", "starting_structure": "a calculated one from the Materials Project"}, "ground_state": {"method": "r²SCAN", "program": "dft", "energy_above_hull_meV_per_atom": 13, "band_gap_eV": 2.72, "band_gap_with_spin_orbit_eV": 2.72, "magnetic_order": "none"}, "notes_on_the_results": {"notes": ["At their nearest, the two edges' k-points lie 0.13 Å⁻¹ apart.", "The remaining notes are on the crystal's structure and ground state.", "The crystal lies 13 meV per atom above another structure of this formula, one from OQMD in space group C2."]}, "run_times": {"this_property": ["HSE06 single point with band energies, 2 runs (12 atoms): 16 s (25 k-points, bands at 2 k-points) and 23 s (50 k-points, bands at 5 k-points) on 16 vCPUs (AMD EPYC).", "HSE06+SOC single point with band energies (12 atoms, 25 k-points, bands at 2 k-points): 96 s on 16 vCPUs (AMD EPYC).", "Together these used 36 vCPU-minutes."]}}